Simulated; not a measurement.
{"what": "Modifying a surface, as before an etch: added F, on bare Au(111)", "coverage": "4 F atoms in the cell, which is 4.6 per nm², or 1/3 for each (1×1) cell of the unreconstructed face", "series": "The coverage changes, through 1, 3, 4, 6, 9, 12, 18 and 24 in the cell.", "method": "Plane-wave PAW DFT in our DFT code, with a smooth cutoff centred on 570 eV, a shifted 4×4 mesh, a dipole correction, and Gaussian smearing of 0.2 eV, extrapolated to zero. Slabs and gases were relaxed in r²SCAN+rVV10. RPBE and rev-vdW-DF2 are single points on the r²SCAN+rVV10 structures and lattice, and of those only rev-vdW-DF2 has dispersion. The cell keeps the untreated lattice, so a modified layer can be strained. Energies have no zero-point, thermal or spin–orbit terms, and none is a barrier. Each slab's energy had a search for lower electronic states, spin-polarised ones included. Each gas is the lowest of a few shapes, in each functional's own lowest spin, which needn't be the measured ground state.", "starting_surface": "Au₆₀, over 87.4 Å². The slab was cut from the bulk crystal, with 5 atomic layers. The lowest 2 are held at the bulk's places. It lacks any reconstruction that needs a larger cell or another number of atoms, which the real clean face can have.", "search": "Basin hopping with short anneals, on the learned potentials PET-MAD-XS and PET-MAD-S (1.6), which have no spin, tried 8,128 structures, with the added atoms on the surface, in its bonds and beneath it. The lowest structures with other added elements were also tried here, first on a learned potential. The surface's own atoms could move, but none was added or lost. A structure didn't count if a molecule had come off, if two like added atoms had bonded, if one lay among the held atoms, or if it stood over 6 Å above the starting top. DFT calculated 16 of them and relaxed 13, with PET-MAD-S choosing the optimiser's steps. DFT ranked them without spin, apart from the few that had a search for lower states. The lowest in this cell needn't be the real surface's form, nor one that it can reach.", "known_errors": "This kind's check against measurements passed for structures, and missed for energies and levels. In r²SCAN+rVV10, 25 bond lengths of adatoms on metals, Si and Ge were off by a mean 1.3% (0.03 Å), and the commonest site was right in all 30 layers, though for I on Ni(100) the lowest structure was a rebuilt one, and not the measured overlayer. It overbound H, O, Cl and I on metals by a mean 12% of the bond to the free atom (0.41 eV in 14 cases, against a mark of 8%), and by 28% in the four with a halogen. On those 14, rev-vdW-DF2 erred by 12% and RPBE by 5%. They take the lowest calculated coverage, which can be below the measured one. In r²SCAN+rVV10, eight changes of a work function, ionisation energy or electron affinity were off by a mean 38% (0.51 eV, against a mark of 25%), and 11 of 12 measured signs were right. The largest error was 87% (2.6 eV), for O on diamond, where the search found a rebuilt layer that the real surface needn't have. Against nine measured enthalpies of reactions among main-group gases, the bare electronic energies were off by a mean 2% (0.16 eV) in r²SCAN+rVV10, 8% in RPBE, 5% in rev-vdW-DF2 and 2% in HSE06. Against four of tungsten's fluorides, which also lack spin–orbit coupling, r²SCAN+rVV10 overbound by a mean 7% (0.9 eV). Removal energies haven't been checked against measurements, and aren't etch rates. They can jump by several eV between coverages, with how well the hole heals. Of about 1,600 whose remaining atoms another calculation also reached, a fifth were over 10% lower with the rest in its lowest known form. RPBE's removal energies can be far below the others'. In one test each on Si, TiN and HfO₂, relaxing the slabs in RPBE at its own volume raised them by 1, 5 and 19% (up to 0.65 eV), which closed under a fifth of that difference. A second search, twice as hard and from another seed, ended over 0.05 eV a cell above or below the first in 3 of 78 plain overlayers, and in 33 of 76 rebuilt layers. Those 33 differed by a median 3% of the mean reaction energy (0.04 eV), and four by over 10%. On the same structures and one k-point, VASP differed from our DFT code by a mean 0.7% in both 173 reaction energies (0.01 eV) and 100 removal energies (0.03 eV).", "lowest_structure_in_r²SCAN+rVV10": "The added atoms lie on the surface, and break none of its back bonds.", "reaction_energies_eV (negative is downhill)": [{"reaction": "1/2 F₂(g) → F(surface)", "mean_from_the_starting_surface": {"r²SCAN+rVV10": -1.96, "RPBE": -1.29, "rev-vdW-DF2": -1.67}, "methods_on_its_sign": "they agree", "mean_from_3_to_4_in_the_cell": {"r²SCAN+rVV10": -1.89, "RPBE": -1.21, "rev-vdW-DF2": -1.61}}, {"reaction": "F(g) → F(surface)", "mean_from_the_starting_surface": {"r²SCAN+rVV10": -2.82, "RPBE": -2.27, "rev-vdW-DF2": -2.85}, "methods_on_its_sign": "they agree"}, {"reaction": "HF(g) → F(surface) + 1/2 H₂(g)", "mean_from_the_starting_surface": {"r²SCAN+rVV10": 0.86, "RPBE": 1.41, "rev-vdW-DF2": 1.04}, "methods_on_its_sign": "they agree"}], "taking_off_an_atom": {"about": "The energy to take one atom of the surface into the gas, alone or with ligands from within 5 Å. PET-MAD-S ranked up to 12 unlike atoms that have enough within that reach, mostly with only their own and the nearest others, and DFT relaxed what the easiest of those left behind. That had no further search, so each value is an upper bound on its reaction's energy in this cell. A lone atom was taken from a modified site. Bonds and moves are net changes, since a like atom can drop into the hole. Only these products were tried.", "from_this_surface": [{"leaves_as": "Au(g)", "its_unpaired_electrons_in_r²SCAN+rVV10": 1, "energy_eV": {"r²SCAN+rVV10": 4.18, "RPBE": 2.44, "rev-vdW-DF2": 3.62}, "methods_on_the_sign": "they agree", "bonds_cut": {"Au–Au": 7, "Au–F": 1}, "net_bonds_gained_by_the_rest": {"Au–F": -1}, "atoms_tried": 1, "largest_move_of_the_rest_Å": 0.6}, {"leaves_as": "AuF(g)", "its_unpaired_electrons_in_r²SCAN+rVV10": 0, "energy_eV": {"r²SCAN+rVV10": 3.94, "RPBE": 1.8, "rev-vdW-DF2": 3.21}, "methods_on_the_sign": "they agree", "bonds_cut": {"Au–Au": 7, "Au–F": 2}, "net_bonds_gained_by_the_rest": {"Au–F": -1}, "its_ligands": "It had 1 of its 1 ligand already.", "atoms_tried": 1, "largest_move_of_the_rest_Å": 1.9, "with_the_rest_in_its_lowest_known_form": {"about": "Another calculation reached a lower structure of the remaining atoms, by taking Au off the surface with added F (3 in the cell). Getting there from this one may take several hops, which weren't calculated.", "energy_eV": {"r²SCAN+rVV10": 3.77, "RPBE": 1.66, "rev-vdW-DF2": 3.06}}}, {"leaves_as": "AuF₃(g)", "its_unpaired_electrons_in_r²SCAN+rVV10": 0, "energy_eV": {"r²SCAN+rVV10": 4.47, "RPBE": 1.75, "rev-vdW-DF2": 3.54}, "methods_on_the_sign": "they agree", "bonds_cut": {"Au–Au": 7, "Au–F": 8}, "its_ligands": "It had 1 of its 3 ligands, and took 2 from other atoms.", "atoms_tried": 1, "largest_move_of_the_rest_Å": 0.18, "with_the_rest_in_its_lowest_known_form": {"about": "Another calculation reached a lower structure of the remaining atoms, by taking Au off the surface with added F (1 in the cell). Getting there from this one may take several hops, which weren't calculated.", "energy_eV": {"r²SCAN+rVV10": 4.22, "RPBE": 1.46, "rev-vdW-DF2": 3.28}}}], "from_the_starting_surface": [{"leaves_as": "Au(g)", "its_unpaired_electrons_in_r²SCAN+rVV10": 1, "energy_eV": {"r²SCAN+rVV10": 4.62, "RPBE": 3.02, "rev-vdW-DF2": 4.09}, "methods_on_the_sign": "they agree", "bonds_cut": {"Au–Au": 9}, "atoms_tried": 1, "largest_move_of_the_rest_Å": 0.1}]}, "the_modified_layer": {"about": "All in r²SCAN+rVV10, as means over each group. For the surface's own atoms, two numbers are the values before and after the modification. Bonds are judged by distance. A back bond joins two of the starting surface's atoms, other than H and terminal groups, and counts as broken once it's 25% longer or another atom has gone into it. ICOHP (more negative for a stronger covalent bond, and not a bond energy) and the bond order ICOBI come from our DFT code's own, still provisional projection, and compare only between bonds of the same elements. Bader's charges are left out where their basins are in doubt. Löwdin's depend on the projection, and show only trends.", "added_atoms": [{"atoms": "4 F, bonded to 3 Au, in an fcc hollow", "height_over_those_Å": 1.48, "Bader_charge_e": -0.64, "Löwdin_charge_e": -0.64, "F–Au": {"length_Å": 2.341, "ICOHP_eV": -0.78, "ICOBI": 0.11}}], "lowest_and_highest_added_atom_over_the_starting_top_Å": [1.43, 1.43], "mean_distance_to_the_nearest_like_added_atom_Å": {"F": 5.02}, "the_surface's_atoms": [{"atoms": "12 Au, bonded to 1 F of the added atoms", "rise_Å": -0.05, "Bader_charge_e": [-0.03, 0.17], "change_of_Löwdin_charge_e": 0.19, "back_bonds_an_atom": {"before": 9.0, "kept": 9.0}, "kept_back_bonds": {"to": "Au", "length_Å": [2.907, 2.897], "ICOHP_eV": [-0.68, -0.67], "ICOBI": [0.107, 0.108]}}], "broken_back_bonds_in_the_cell": 0}, "levels_eV": {"work_function_before_and_after": {"r²SCAN+rVV10": [5.27, 6.54], "RPBE": [4.99, 6.21], "rev-vdW-DF2": [5.44, 6.64]}, "its_change": {"r²SCAN+rVV10": 1.27, "RPBE": 1.22, "rev-vdW-DF2": 1.2}}, "other_structures": {"others_that_r²SCAN+rVV10_relaxed_to_within_0.01_to_0.2_eV_a_cell": 3, "some_with_other_sites_or_bonds (which needn't be the next lowest)": [{"r²SCAN+rVV10_energy_above_this_one_eV_a_cell": 0.14, "added_atoms": "4 F bonded to 3 Au. Broken bonds of the surface's own: 12. New ones: 12."}]}, "structure": {"about": "Relaxed in r²SCAN+rVV10, in Cartesian Å, and without its 36 deepest atoms.", "cell": [[10.044, 0.0, 0.0], [-5.022, 8.698, 0.0], [0.0, 0.0, 29.0]], "added": ["F 5.01 5.78 12.91", "F 7.52 1.43 12.91", "F 2.50 1.43 12.91", "F -0.01 5.78 12.91"], "others": ["Au -0.92 4.21 11.43", "Au 4.10 4.21 11.43", "Au -3.43 8.56 11.43", "Au 1.59 8.56 11.43", "Au -3.22 5.78 11.43", "Au 1.80 5.78 11.43", "Au 4.31 1.43 11.43", "Au -0.71 1.43 11.43", "Au 6.62 3.00 11.43", "Au -0.92 7.35 11.43", "Au 1.59 3.00 11.43", "Au 4.10 7.35 11.43", "Au 0.82 7.23 9.08", "Au 5.85 7.23 9.08", "Au 3.34 2.88 9.08", "Au 8.36 2.88 9.08", "Au -1.68 5.78 9.08", "Au -1.69 8.68 9.08", "Au 5.85 1.43 9.08", "Au 5.85 4.33 9.08", "Au 0.83 1.43 9.08", "Au 0.82 4.33 9.08", "Au 3.34 5.78 9.08", "Au 3.34 8.68 9.08"]}, "run_times": ["r²SCAN+rVV10 relaxation of the starting surface in our DFT code, with other functionals' single points (60 atoms): 2,122 s on 16 vCPUs (Intel Xeon).", "r²SCAN+rVV10 relaxations of a gas in our DFT code, with other functionals' single points, 7 runs (1 to 4 atoms): 29 to 3,376 s each on 8 vCPUs (AMD EPYC, AMD EPYC 9755).", "relaxations with the treatment undone, on the learned potential PET-MAD-S (1.6): 23 s on 32 vCPUs (AMD EPYC).", "r²SCAN+rVV10 relaxations of the surfaces that products leave behind, in our DFT code, with other functionals' single points, 2 runs (59 to 60 atoms): 1,053 to 2,407 s each on 32 vCPUs (AMD EPYC).", "basin hopping on the learned potentials PET-MAD-XS and PET-MAD-S (1.6), 2 runs (64 atoms): 524 to 598 s each on 16 vCPUs (Intel Xeon).", "r²SCAN+rVV10 relaxations of a coverage's candidates in our DFT code, with other functionals' single points (64 atoms): 6,523 s on 32 vCPUs (Intel Xeon).", "relaxations with a learned potential, and not DFT (64 atoms): 1 s on one shared H100."]}